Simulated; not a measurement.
{"formula": "CdZnSe2", "space_group": "P3m1", "property": "point defect", "of": {"defect": "In on Cd's site"}, "method": {"name": "r²SCAN+rVV10 supercell at one k-point, searched from several starting structures in PBEsol, corrected for its size, and set against HSE06's band edges", "program": "VASP 6.6.1, with our DFT code for the band edges and the permittivity, and pydefect 0.10.1 for the correction"}, "notes": ["Charges from +1 to −1 were calculated, in a supercell of 48 atoms whose images lie 10.7 Å apart. There, at one mean-value k-point, away from Γ, VASP relaxed twelve defect structures with PBEsol, and then, with r²SCAN+rVV10, the best at each charge that the defect held. A relaxation stops, often at its first step in the second functional, once it is predicted to gain under 4 meV more in the first or 8 meV in the second, and that gain is counted. One that runs out of steps may have up to 50 meV left. The size correction (after Kumagai and Oba) uses a static permittivity of 9.5 to 9.7 by axis.", "Only the nearest neighbours are listed, so longer bonds may be left out.", "The remaining notes are on the crystal's structure and ground state.", "The gap in r²SCAN+rVV10 is typically 20 to 30% too narrow, by our tests."], "caution": "Some of these results are doubtful; see the notes after them.", "values": {"host_band_gap_eV": 1.76, "stable_charges": [1, 0], "transition_levels": [{"charges": "+1/0", "above_valence_band_eV": 1.74, "below_conduction_band_eV": 0.02, "kind": "shallow donor"}], "formation_energy_with_fermi_level_at_valence_band_top_eV": {"+1": -1.17, "0": 0.57}, "formation_energy_with_fermi_level_in_mid_gap_eV": -0.29, "growth_for_these_energies": {"favours_the_defect": "most", "chemical_potentials_from_elements_at_0_K_eV": {"In": 0.0, "Cd": -0.14}, "in_equilibrium_with": ["the phases into which the crystal would decompose, in its place", "solid CdSe from the Materials Project", "solid InSe from the Materials Project"]}}, "structure": {"cell": {"a": 4.13, "c": 6.857}, "sites": [["Cd", "1a", 0, 0, 0], ["Zn", "1b", "1/3", "2/3", 0.492], ["Se", "1a", 0, 0, 0.3836], ["Se", "1b", "1/3", "2/3", 0.8476]], "relaxed_in": "r²SCAN+rVV10", "starting_structure": "a calculated one from the Open Quantum Materials Database"}, "ground_state": {"method": "r²SCAN+rVV10", "program": "our DFT code", "energy_above_hull_meV_per_atom": 29, "magnetic_order": "none"}, "notes_on_the_results": {"notes": ["Aligned by the mean electrostatic potential, HSE06's valence-band top lies 0.29 eV below r²SCAN+rVV10's, and its conduction-band bottom 0.26 eV above r²SCAN+rVV10's, whose gap is 1.21 eV with the supercell's settings. Unless it is said below, a deep level stays put while those edges move, so its depth changes by that edge's shift.", "The level (+1/0) is shallow: no deeper state of its electron was found by a search that began in PBEsol, and a hydrogen-like model with a calculated band mass of 0.12 free-electron masses binds it by roughly 0.019 eV.", "At a charge of +1, it has 4 Se at 2.54 to 2.61 Å, where Cd had 4 Se at 2.60 to 2.63 Å.", "These energies put the crystal 29 meV per atom above its competing phases of other formulas, which is within the functional's error, so it is taken as level with them, which narrows the chemical potentials' range or fixes them.", "With the Fermi level at the valence-band top, the formation energy is 3.15 eV at a charge of −1. By these runs that charge is never stable, and in a larger cell the defect may not keep it.", "With the Fermi level less than 1.17 eV above the valence-band top its energy is below zero, so it would form until it had pushed the Fermi level back.", "The remaining notes are on the crystal's structure and ground state.", "Another structure of this formula, one built by analogy in space group I-42d, lies 25 meV per atom below the crystal."], "on_the_method": {"known_error": "Twenty donors' levels were 0.15 eV from measured ones on average, but the seven deeper than 0.1 eV were 0.4 off and the worst 1.4; formation energies were 0.5 eV off for Schottky and Frenkel pairs, nearly all in halides, and a like calculation of neutral oxygen vacancies was 0.8 eV off."}}, "run_times": {"this_property": ["Our DFT code, r²SCAN single point, 2 runs (4 atoms): 5 s (144 k-points) and 8 s (450 k-points) on 4 vCPUs (AMD EPYC).", "Our DFT code, r²SCAN single point with band energies, 2 runs (4 atoms, 144 k-points): 7 s (bands at 4 k-points) and 10 s (bands at 82 k-points) on 4 vCPUs (AMD EPYC).", "Our DFT code, HSE06 single point (4 atoms, 196 k-points): 22 s on 16 vCPUs (Intel Xeon).", "Our DFT code, r²SCAN single point with band energies (4 atoms, 240 k-points, bands at 4 k-points): 9 s on 4 vCPUs (Intel Xeon).", "Our DFT code, r²SCAN DFPT Γ-point phonons, permittivity and Born charges with their ground state (4 atoms, 288 k-points, 648-point k-mesh for the density and further k-points of its own for the field's response): 41 s on 16 vCPUs (Intel Xeon).", "pydefect, finite-size charge corrections, 17 runs: 2 to 4 s each on 4 vCPUs (Intel Xeon), summing to 44 s.", "Its runs, timed or not, include those on the perfect crystal, and any on an element, but not those behind its hull of competing phases."]}}